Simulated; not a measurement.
{"formula": "Hf2RuSi2", "space_group": "P4/mbm", "property": "relaxed structure and formation energy", "method": {"name": "r²SCAN", "program": "dft", "known_error": "On alloys and other crystals with few anions or none in our tests, it missed measured formation enthalpies by 0.05 eV per atom and volumes by 1.5% on average. Its competing phases and elements may have used any of our builds. Put on one zero, their energies agreed within 0.13 meV per atom in nine of ten, but about one magnetic run in fifty ended in another state."}, "notes": ["A learned potential took the relaxation's first steps, and DFT finished it. No distortion of lower symmetry was looked for, except any that an order of spins or orbitals brings, so the crystal may be unstable against one.", "The values with spin–orbit coupling rest on a further run, with no atom moved. All the others leave it out.", "The hull is built from a list of measured and predicted phases of these elements, in the same method. Most of those were relaxed by a learned potential and then loosely by DFT, which in a few left the potential's cell as it was.", "In our tests the cohesive energies of 22 transition metals missed by 0.4 eV per atom on average, and a compound carries its elements' errors in proportion.", "The states at the Fermi level are averaged over about 0.1 eV.", "The formation energy is relative to hcp Hf, hcp Ru and diamond Si.", "Our list of phases has no other structure of this formula, so none was compared."], "values": {"formation_energy_eV_per_atom": -0.924, "energy_above_hull_meV_per_atom": 15, "cohesive_energy_eV_per_atom": 6.6, "band_gap_eV": 0.0, "states_at_fermi_level_per_eV_per_atom": 0.31, "unenhanced_sommerfeld_coefficient_mJ_per_K2_per_mol_of_atoms": 0.74, "density_g_per_cm3": 10.56, "volume_Å3_per_atom": 16.17, "magnetic_order": "none", "formation_energy_with_spin_orbit_eV_per_atom": -0.926, "band_gap_with_spin_orbit_eV": 0.0, "states_at_fermi_level_with_spin_orbit_per_eV_per_atom": 0.3, "dimensions_of_bonding": 3, "is_polar": false, "nearest_neighbours_Å": {"Si–Si": 2.41, "Ru–Si": 2.44, "Hf–Si": 2.66}, "neighbours": {"Hf": "6 Si (2 at 2.66 and 4 at 2.83 Å), 5 Hf (1 at 3.08 and 4 at 3.28 Å) and 4 Ru at 3.10 Å", "Ru": "4 Si at 2.44 Å and 8 Hf at 3.10 Å [cuboctahedron]", "Si": "1 Si at 2.41 Å, 2 Ru at 2.44 Å and 6 Hf (2 at 2.66 and 4 at 2.83 Å)"}, "lowest_mixture_of_other_formulas": [{"formula": "HfRuSi", "space_group": "Ima2", "share_of_atoms": 0.6, "formation_energy_eV_per_atom": -0.994, "structure_is_from": "the Materials Project"}, {"formula": "HfSi", "space_group": "Pnma", "share_of_atoms": 0.4, "formation_energy_eV_per_atom": -0.857, "structure_is_from": "the Materials Project"}], "energy_above_that_mixture_meV_per_atom": 15}, "structure": {"cell": {"a": 6.279, "c": 4.102}, "sites": [["Hf", "4g", 0.1732, 0.6732, 0], ["Ru", "2b", 0, 0, 0.5], ["Si", "4h", 0.3645, 0.8645, 0.5]], "relaxed_in": "r²SCAN", "before_relaxation": {"source": "a calculated one from the Open Quantum Materials Database", "space_group": "P4/mbm", "cell": {"a": 6.314, "c": 4.108}, "sites": [["Hf", "4g", 0.1731, 0.6731, 0], ["Ru", "2b", 0, 0, 0.5], ["Si", "4h", 0.3648, 0.8648, 0.5]]}}, "notes_on_the_results": {"notes": ["The relaxed crystal is itself among the listed phases, one from OQMD.", "No lower state came from starting with parallel or opposed spins."]}, "run_times": {"relaxation_and_ground_state": ["The learned potential PET-MAD, first guess at the structure, which DFT may not use (10 atoms): 13 s on 4 vCPUs (AMD EPYC).", "r²SCAN single point, 9 runs: from 9 s (10 atoms, 192 k-points, light settings) to 37 s (20 atoms, 96 k-points, spin-polarised, light settings) on 4 vCPUs (AMD EPYC), summing to 2.7 min.", "r²SCAN single point, 2 runs (20 atoms, 96 k-points, spin-polarised, light settings): 15 to 16 s each on 16 vCPUs (AMD EPYC).", "r²SCAN relaxation (10 atoms, 216 k-points, 4 steps): 17 s on 4 vCPUs (AMD EPYC).", "r²SCAN single point with band energies (10 atoms, 300 k-points, bands at 153 k-points): 11 s on 16 vCPUs (AMD EPYC).", "r²SCAN single point with density of states (10 atoms, 175 k-points, 1,400-point k-mesh for the density of states): 16 s on 4 vCPUs (AMD EPYC).", "r²SCAN+SOC single point with density of states (10 atoms, 175 k-points, 1,400-point k-mesh for the density of states): 31 s on 16 vCPUs (AMD EPYC).", "Together these used 33 vCPU-minutes."]}}